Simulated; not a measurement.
{"material": "amorphous Sc₀.₉Al₀.₁O₁.₅ on monolayer WSe₂", "family": "amorphous insulators on monolayer channels", "design": {"channel": "WSe2", "host": "Sc", "guest": "Al", "share": 0.1, "nitrogen": 0}, "what": "one periodic stack of amorphous Sc₀.₉Al₀.₁O₁.₅ and monolayer WSe₂, with two interfaces", "formula": "Al5Sc45W12H8O79Se24", "method": "A stack is periodic, with one perfect trigonal prismatic sheet of 12 formula units between the two faces of a film of the insulator. The film was melted and quenched alone by the learned potential PET-MAD, with every mass set to 25 u, and four hydrogens on each face, which extra anions balance (two H₂O in an oxide). Restraints kept it within 21 Å, the anions apart, and each hydrogen on an anion near its face. That potential, with D3's dispersion, laid the sheet on the film and set the stack's height. Then r²SCAN+rVV10 relaxed its atoms for up to about eight steps at Γ, and r²SCAN at one other k-point lined up the sheet and the film's middle by the potentials at their atoms. The insulator's edges are medians over 6 cells of the glass alone, which PET-MAD quenched and r²SCAN relaxed. They are from PBE0 with 1/ε∞ of exact exchange, in one snapshot of PET-MAD's zero-point and 300 K vibrations. The sheet is cut from the 2H crystal, as r²SCAN+rVV10 relaxes that. Its edges are the free sheet's in HSE06, each moved as spin–orbit coupling moves r²SCAN's. The code is our DFT code, but for the crystal, the spin–orbit shifts and the glass's ε∞, which are VASP's.", "check_against_measurements": {"summary": "This method failed its check, against 20 barriers for holes by photoemission on MoS₂ and WS₂ of one or more layers. A change of insulator was 1.31 eV off (root mean square), where 0.5 was allowed and predicting no change gives 1.28. The values were 1.0 eV off, and the worst, one each of TiO₂ and ZnO, 2.5 eV. Three changes of channel on silica were 0.95 eV off, against 0.57. Six conduction edges by internal photoemission were from 0.4 eV too low to 1.4 eV too high. These figures are from before hydrogen was tethered to the anions in the melt. The channel's gap, which the barrier for electrons subtracts, is unchecked, as are the density, the permittivity and the bonds.", "properties": {}}, "caveats": ["The barriers rest on the dipoles of the film's faces, which the potential and the assumed amount of hydrogen set, and the standard errors leave that out. The potential feels no long-range field, and nothing keeps a film unpolarised. So a stack's barriers are for the film's middle, between faces whose own can differ by 2 eV. An insulator that is grown on a sheet may meet it quite differently, and its screening of the sheet's gap isn't included.", "A stack has a gap if r²SCAN gives it over 0.3 eV at its one k-point. The others are averaged in, and the mean is unsound if they are the majority.", "By our own rule, a cell is partly crystallised if its cations' strongest Bragg peak is over half a perfect crystal's. Glassy ones have 0.15 to 0.4 of it, and some lie between.", "The hybrid's gaps of these glasses can miss those of real films by about 2 eV either way. Silica's is 9.9 eV against a measured 8.9 (Afanas'ev and Stesmans, 2000).", "The quick quench leaves defects in some films, such as molecules of water, or silicon with under four anions."], "this_stack": {"electron_barrier_ev": 1.899, "hole_barrier_ev": 2.298, "r2scan_gap_at_one_k_point_ev": 2.243}, "mean_of_all_stacks": {"electron_barrier_ev": 2.127, "hole_barrier_ev": 2.07, "percent_with_a_gap": 100.0}, "partly_crystallised": false, "strongest_bragg_peak_of_the_cations": 0.218, "closest_pair_across_without_hydrogen": {"atoms": "Se–O", "angstrom": 3.0}, "hydrogens_on_no_anion": 0, "oxygens_with_two_or_more_hydrogens": 1, "quench_ps": 13.8, "structure_from_learned_potential": {"lattice_angstrom": [[11.424, 0.0, 0.0], [-5.712, 9.894, 0.0], [0.0, 0.0, 22.547]], "sites_fractional": [["W", 0.1863, 0.6802, 0.0625], ["Se", 0.8516, 0.347, 0.9894], ["Se", 0.8538, 0.3481, 0.1377], ["W", 0.3527, 0.0149, 0.0632], ["Se", 0.0186, 0.6794, 0.9888], ["Se", 0.0202, 0.6811, 0.1363], ["W", 0.1864, 0.1824, 0.0636], ["Se", 0.8512, 0.8473, 0.9888], ["Se", 0.8522, 0.8471, 0.1355], ["W", 0.3534, 0.5167, 0.0638], ["Se", 0.0204, 0.1823, 0.9897], ["Se", 0.0191, 0.1827, 0.1358], ["W", 0.5189, 0.8476, 0.0633], ["Se", 0.1873, 0.5144, 0.9887], ["Se", 0.186, 0.5147, 0.1366], ["W", 0.5215, 0.3486, 0.0649], ["Se", 0.1862, 0.0149, 0.9893], ["Se", 0.1829, 0.0126, 0.1356], ["W", 0.6849, 0.6803, 0.0631], ["Se", 0.3572, 0.3514, 0.9923], ["Se", 0.3522, 0.3484, 0.138], ["W", 0.852, 0.0148, 0.0625], ["Se", 0.5194, 0.6818, 0.989], ["Se", 0.5197, 0.6822, 0.1376], ["W", 0.6857, 0.1814, 0.0641], ["Se", 0.3531, 0.8487, 0.9891], ["Se", 0.3512, 0.8471, 0.1368], ["W", 0.8524, 0.5135, 0.0635], ["Se", 0.5201, 0.1826, 0.9904], ["Se", 0.5179, 0.1797, 0.1381], ["W", 0.0178, 0.8462, 0.0621], ["Se", 0.6862, 0.5135, 0.9898], ["Se", 0.6876, 0.516, 0.1379], ["W", 0.02, 0.3495, 0.0627], ["Se", 0.685, 0.015, 0.9897], ["Se", 0.6862, 0.014, 0.1372], ["Sc", 0.1809, 0.2488, 0.4005], ["Sc", 0.0704, 0.3894, 0.3117], ["Sc", 0.4482, 0.1541, 0.44], ["O", 0.139, 0.3606, 0.8118], ["O", 0.0154, 0.9724, 0.3484], ["Sc", 0.3093, 0.1191, 0.8161], ["O", 0.5987, 0.3518, 0.3938], ["O", 0.8485, 0.5942, 0.5211], ["O", 0.4226, 0.2664, 0.5114], ["O", 0.2909, 0.9526, 0.4575], ["O", 0.9723, 0.7702, 0.4299], ["Sc", 0.0327, 0.614, 0.768], ["Sc", 0.7474, 0.2795, 0.7119], ["O", 0.8796, 0.3017, 0.3428], ["Sc", 0.6918, 0.7685, 0.6637], ["Sc", 0.9112, 0.0488, 0.4967], ["Sc", 0.7833, 0.5569, 0.6065], ["Sc", 0.5106, 0.2284, 0.5869], ["Sc", 0.7402, 0.991, 0.754], ["O", 0.1285, 0.5459, 0.2643], ["O", 0.853, 0.7399, 0.6425], ["O", 0.625, 0.5444, 0.4671], ["O", 0.4697, 0.0408, 0.629], ["O", 0.7206, 0.3151, 0.555], ["Sc", 0.0239, 0.6393, 0.4727], ["Sc", 0.5953, 0.7139, 0.7959], ["O", 0.8945, 0.8704, 0.5285], ["O", 0.5943, 0.7564, 0.5878], ["O", 0.0228, 0.1031, 0.5763], ["O", 0.3915, 0.6101, 0.799], ["O", 0.7054, 0.2046, 0.4396], ["Sc", 0.7091, 0.4182, 0.4749], ["O", 0.1493, 0.4237, 0.3953], ["Al", 0.3224, 0.5581, 0.4162], ["O", 0.3545, 0.2434, 0.633], ["O", 0.2993, 0.1557, 0.3847], ["O", 0.756, 0.9965, 0.3291], ["O", 0.4644, 0.0624, 0.3636], ["O", 0.267, 0.3735, 0.5557], ["O", 0.0322, 0.0021, 0.6779], ["O", 0.0425, 0.48, 0.4995], ["Sc", 0.6424, 0.8149, 0.37], ["Sc", 0.3197, 0.9218, 0.696], ["O", 0.5716, 0.5324, 0.8316], ["O", 0.9522, 0.1491, 0.4132], ["Sc", 0.3252, 0.9312, 0.5449], ["O", 0.9134, 0.5813, 0.3086], ["O", 0.4614, 0.6348, 0.3647], ["O", 0.9345, 0.148, 0.7509], ["Sc", 0.0391, 0.1517, 0.8272], ["Sc", 0.3538, 0.4275, 0.8202], ["Al", 0.6915, 0.1527, 0.5163], ["Sc", 0.0409, 0.3562, 0.737], ["O", 0.0984, 0.2293, 0.3166], ["O", 0.4184, 0.0642, 0.8572], ["Al", 0.0902, 0.9949, 0.2721], ["Sc", 0.2217, 0.1596, 0.6987], ["Sc", 0.8, 0.7289, 0.4686], ["O", 0.8951, 0.4111, 0.7647], ["O", 0.1489, 0.5043, 0.6009], ["O", 0.102, 0.0245, 0.7948], ["Sc", 0.6555, 0.092, 0.3643], ["O", 0.642, 0.1041, 0.7552], ["O", 0.3599, 0.4127, 0.4266], ["Al", 0.2351, 0.4215, 0.6249], ["O", 0.8712, 0.4754, 0.4242], ["O", 0.752, 0.9779, 0.6601], ["O", 0.35, 0.8365, 0.7671], ["Sc", 0.5407, 0.502, 0.3788], ["O", 0.6227, 0.5985, 0.7192], ["Sc", 0.5484, 0.9034, 0.6199], ["Sc", 0.9232, 0.7488, 0.3383], ["Sc", 0.3416, 0.8518, 0.3864], ["O", 0.3788, 0.526, 0.666], ["Sc", 0.4539, 0.4642, 0.5175], ["O", 0.1442, 0.5594, 0.7169], ["Sc", 0.6991, 0.5184, 0.774], ["O", 0.3371, 0.7948, 0.2978], ["O", 0.3587, 0.3134, 0.7563], ["O", 0.5424, 0.9019, 0.4082], ["Sc", 0.0071, 0.9056, 0.5979], ["Sc", 0.938, 0.3806, 0.5773], ["O", 0.2059, 0.9993, 0.5801], ["Sc", 0.4184, 0.1862, 0.3102], ["Sc", 0.9726, 0.8564, 0.743], ["O", 0.2509, 0.674, 0.435], ["O", 0.9583, 0.0338, 0.2512], ["O", 0.1211, 0.1038, 0.4696], ["O", 0.7282, 0.6859, 0.3632], ["O", 0.1375, 0.2895, 0.675], ["O", 0.9232, 0.5182, 0.6317], ["Al", 0.9375, 0.0786, 0.335], ["Sc", 0.9409, 0.3257, 0.4366], ["O", 0.6462, 0.3798, 0.7032], ["O", 0.621, 0.8924, 0.8298], ["O", 0.8915, 0.6634, 0.7835], ["Sc", 0.5703, 0.8173, 0.5036], ["O", 0.7355, 0.862, 0.4497], ["O", 0.1568, 0.826, 0.3547], ["O", 0.1052, 0.7812, 0.7032], ["Sc", 0.3574, 0.6716, 0.7192], ["Sc", 0.4843, 0.4257, 0.677], ["Sc", 0.1211, 0.6551, 0.6388], ["Sc", 0.1416, 0.9625, 0.4144], ["O", 0.3307, 0.7735, 0.6487], ["Sc", 0.5005, 0.9748, 0.8147], ["Sc", 0.2218, 0.1775, 0.5481], ["O", 0.3234, 0.0756, 0.7331], ["O", 0.6362, 0.2341, 0.2903], ["O", 0.2529, 0.2375, 0.8693], ["O", 0.674, 0.0005, 0.5437], ["Sc", 0.2529, 0.628, 0.5259], ["O", 0.5098, 0.1045, 0.5181], ["O", 0.1459, 0.7306, 0.5491], ["O", 0.4796, 0.3931, 0.2991], ["O", 0.8825, 0.221, 0.5175], ["O", 0.0236, 0.8225, 0.2575], ["O", 0.4134, 0.8207, 0.5413], ["O", 0.2623, 0.094, 0.2618], ["O", 0.1381, 0.5922, 0.8443], ["O", 0.4109, 0.6133, 0.4897], ["O", 0.8882, 0.2708, 0.6565], ["Sc", 0.7828, 0.408, 0.3421], ["O", 0.5788, 0.4564, 0.5933], ["O", 0.5573, 0.8025, 0.7148], ["Sc", 0.1262, 0.714, 0.2786], ["O", 0.8775, 0.0579, 0.8715], ["O", 0.7941, 0.8436, 0.7567], ["Sc", 0.9432, 0.123, 0.653], ["H", 0.4381, 0.416, 0.2675], ["H", 0.8828, 0.9621, 0.2304], ["H", 0.6687, 0.2309, 0.2512], ["H", 0.358, 0.7258, 0.2869], ["H", 0.2344, 0.6549, 0.8393], ["H", 0.1327, 0.5022, 0.8396], ["H", 0.7813, 0.9919, 0.8706], ["H", 0.2649, 0.2367, 0.9118]]}, "structure_after_r2scan": {"lattice_angstrom": [[11.424, 0.0, 0.0], [-5.712, 9.894, 0.0], [0.0, 0.0, 22.547]], "sites_fractional": [["W", 0.2357, 0.6956, 0.0596], ["Se", 0.9012, 0.3625, 0.9867], ["Se", 0.9028, 0.3634, 0.1354], ["W", 0.4016, 0.0294, 0.0596], ["Se", 0.0679, 0.6947, 0.9858], ["Se", 0.0705, 0.6971, 0.134], ["W", 0.2349, 0.196, 0.0598], ["Se", 0.9006, 0.8628, 0.9855], ["Se", 0.9011, 0.8613, 0.1327], ["W", 0.4023, 0.5308, 0.0605], ["Se", 0.0661, 0.1961, 0.9868], ["Se", 0.0694, 0.1971, 0.1341], ["W", 0.5679, 0.8627, 0.0608], ["Se", 0.2358, 0.5288, 0.9856], ["Se", 0.2362, 0.5302, 0.1345], ["W", 0.5707, 0.3634, 0.0611], ["Se", 0.235, 0.0287, 0.9853], ["Se", 0.2337, 0.028, 0.1328], ["W", 0.7343, 0.695, 0.0598], ["Se", 0.4062, 0.3659, 0.9876], ["Se", 0.4014, 0.3626, 0.1344], ["W", 0.9007, 0.0294, 0.0603], ["Se", 0.5685, 0.6972, 0.9859], ["Se", 0.5688, 0.6962, 0.1347], ["W", 0.7349, 0.1966, 0.0613], ["Se", 0.4027, 0.8631, 0.9855], ["Se", 0.4007, 0.8628, 0.1342], ["W", 0.9022, 0.5295, 0.0609], ["Se", 0.5698, 0.197, 0.9864], ["Se", 0.5667, 0.1949, 0.1349], ["W", 0.0679, 0.8619, 0.0593], ["Se", 0.7363, 0.5289, 0.9862], ["Se", 0.7361, 0.5305, 0.1351], ["W", 0.0692, 0.3641, 0.0605], ["Se", 0.7332, 0.03, 0.9875], ["Se", 0.7348, 0.0292, 0.1351], ["Sc", 0.167, 0.2441, 0.401], ["Sc", 0.0564, 0.3861, 0.3122], ["Sc", 0.4337, 0.1499, 0.4407], ["O", 0.1296, 0.3585, 0.8124], ["O", 0.9996, 0.9674, 0.3488], ["Sc", 0.3042, 0.1216, 0.8168], ["O", 0.5834, 0.346, 0.3957], ["O", 0.8337, 0.589, 0.5224], ["O", 0.408, 0.2617, 0.512], ["O", 0.2757, 0.947, 0.4577], ["O", 0.9575, 0.7649, 0.4305], ["Sc", 0.0232, 0.6115, 0.7703], ["Sc", 0.7371, 0.2786, 0.7123], ["O", 0.8654, 0.2972, 0.3441], ["Sc", 0.6808, 0.766, 0.6639], ["Sc", 0.8965, 0.0434, 0.4971], ["Sc", 0.7689, 0.5506, 0.6086], ["Sc", 0.4945, 0.2218, 0.5879], ["Sc", 0.7311, 0.9897, 0.7552], ["O", 0.1123, 0.5397, 0.2626], ["O", 0.8415, 0.736, 0.6428], ["O", 0.6101, 0.5394, 0.468], ["O", 0.4587, 0.0379, 0.63], ["O", 0.7063, 0.3096, 0.5561], ["Sc", 0.0098, 0.6346, 0.4734], ["Sc", 0.5843, 0.7123, 0.7964], ["O", 0.8828, 0.8667, 0.5287], ["O", 0.5819, 0.7522, 0.588], ["O", 0.0091, 0.0976, 0.577], ["O", 0.3799, 0.6087, 0.7999], ["O", 0.6917, 0.1994, 0.4405], ["Sc", 0.6949, 0.4136, 0.4765], ["O", 0.1348, 0.4197, 0.3963], ["Al", 0.3078, 0.5533, 0.4173], ["O", 0.341, 0.239, 0.6343], ["O", 0.2843, 0.1506, 0.3854], ["O", 0.7413, 0.9915, 0.3296], ["O", 0.4494, 0.0569, 0.3645], ["O", 0.2537, 0.3694, 0.5572], ["O", 0.0214, 0.9986, 0.6786], ["O", 0.028, 0.4754, 0.5007], ["Sc", 0.6278, 0.8095, 0.3703], ["Sc", 0.307, 0.9188, 0.6972], ["O", 0.5612, 0.5316, 0.8318], ["O", 0.9356, 0.143, 0.4138], ["Sc", 0.3099, 0.925, 0.5446], ["O", 0.9006, 0.5766, 0.3108], ["O", 0.4466, 0.6298, 0.3661], ["O", 0.9258, 0.1446, 0.7523], ["Sc", 0.0318, 0.1506, 0.8287], ["Sc", 0.3436, 0.4263, 0.8212], ["Al", 0.6775, 0.1488, 0.5174], ["Sc", 0.0291, 0.3529, 0.738], ["O", 0.083, 0.2255, 0.3177], ["O", 0.4149, 0.0683, 0.8575], ["Al", 0.0734, 0.9897, 0.2726], ["Sc", 0.2094, 0.1568, 0.701], ["Sc", 0.7858, 0.7238, 0.4697], ["O", 0.885, 0.409, 0.7655], ["O", 0.1359, 0.5003, 0.602], ["O", 0.0957, 0.0269, 0.7939], ["Sc", 0.6414, 0.0867, 0.3652], ["O", 0.6328, 0.102, 0.7552], ["O", 0.345, 0.408, 0.4278], ["Al", 0.2227, 0.4184, 0.6262], ["O", 0.8562, 0.4698, 0.4255], ["O", 0.7419, 0.9735, 0.6607], ["O", 0.3391, 0.8343, 0.7677], ["Sc", 0.5255, 0.4971, 0.3802], ["O", 0.6103, 0.5969, 0.7197], ["Sc", 0.5348, 0.899, 0.6211], ["Sc", 0.9081, 0.7442, 0.3389], ["Sc", 0.326, 0.8467, 0.3865], ["O", 0.366, 0.5227, 0.6672], ["Sc", 0.4408, 0.4603, 0.5191], ["O", 0.1323, 0.5564, 0.7178], ["Sc", 0.6895, 0.5186, 0.7742], ["O", 0.319, 0.7873, 0.2981], ["O", 0.3496, 0.3125, 0.757], ["O", 0.5274, 0.8965, 0.4085], ["Sc", 0.995, 0.9019, 0.5985], ["Sc", 0.9252, 0.3762, 0.5785], ["O", 0.1944, 0.9967, 0.5803], ["Sc", 0.4022, 0.1795, 0.3107], ["Sc", 0.9618, 0.8547, 0.7447], ["O", 0.2358, 0.6693, 0.436], ["O", 0.9431, 0.0309, 0.2513], ["O", 0.106, 0.0995, 0.47], ["O", 0.7133, 0.6804, 0.3646], ["O", 0.1258, 0.2863, 0.676], ["O", 0.9098, 0.5126, 0.6331], ["Al", 0.9223, 0.0748, 0.3356], ["Sc", 0.9269, 0.3209, 0.4375], ["O", 0.6378, 0.382, 0.7031], ["O", 0.6107, 0.8914, 0.8299], ["O", 0.882, 0.6617, 0.7842], ["Sc", 0.5562, 0.8139, 0.5043], ["O", 0.7208, 0.8569, 0.4504], ["O", 0.1409, 0.8213, 0.3552], ["O", 0.0937, 0.7785, 0.7043], ["Sc", 0.3459, 0.669, 0.7199], ["Sc", 0.4721, 0.423, 0.678], ["Sc", 0.1077, 0.6515, 0.6403], ["Sc", 0.1265, 0.9577, 0.415], ["O", 0.3175, 0.7703, 0.6495], ["Sc", 0.4908, 0.9733, 0.815], ["Sc", 0.2075, 0.1735, 0.5486], ["O", 0.3151, 0.0748, 0.7341], ["O", 0.6211, 0.2292, 0.2919], ["O", 0.246, 0.2377, 0.8699], ["O", 0.6592, 0.9965, 0.5446], ["Sc", 0.2387, 0.6229, 0.527], ["O", 0.4952, 0.0995, 0.5184], ["O", 0.1315, 0.7261, 0.55], ["O", 0.4633, 0.3862, 0.3007], ["O", 0.8684, 0.2163, 0.5187], ["O", 0.0088, 0.8176, 0.2576], ["O", 0.3991, 0.8157, 0.5427], ["O", 0.2452, 0.09, 0.2625], ["O", 0.1333, 0.5893, 0.8444], ["O", 0.3965, 0.6088, 0.4906], ["O", 0.8772, 0.2672, 0.658], ["Sc", 0.7676, 0.4024, 0.3433], ["O", 0.5646, 0.4515, 0.5938], ["O", 0.5455, 0.8, 0.7146], ["Sc", 0.1084, 0.7072, 0.2786], ["O", 0.8687, 0.0493, 0.8712], ["O", 0.7822, 0.8402, 0.7573], ["Sc", 0.9321, 0.1193, 0.654], ["H", 0.4202, 0.4086, 0.2696], ["H", 0.865, 0.9592, 0.232], ["H", 0.6526, 0.2243, 0.2527], ["H", 0.3416, 0.7194, 0.2872], ["H", 0.2303, 0.6477, 0.8375], ["H", 0.1242, 0.4972, 0.8405], ["H", 0.7719, 0.9866, 0.8703], ["H", 0.2543, 0.2316, 0.9122]]}, "definitions": "The barrier for holes is the channel's valence edge less the insulator's, and that for electrons is the insulator's conduction edge less the channel's. By our own rule, the glass's valence edge passes over one filled level for every 20 anions, which in oxides usually puts it 0.2 to 0.7 eV under the highest, and with nitrogen can put it further. Its conduction edge passes over up to as many empty levels that are spread over fewer than ten atoms.", "run_times": ["r²SCAN and HSE06 on the channel in our DFT code, 2 runs (3 to 12 atoms): 24 to 45 s each on 16 vCPUs (AMD EPYC, Intel Xeon).", "melt, quench and vibrations of the glass with PET-MAD, 6 runs (105 atoms): 1,690 to 1,758 s each on 4 vCPUs (AMD EPYC).", "r²SCAN relaxation of the glass in our DFT code, 6 runs (105 atoms): 90 to 302 s each on 16 vCPUs (AMD EPYC, Intel Xeon).", "levels of the glass in our DFT code, once with HSE06 and twice with dielectric-dependent PBE0, 6 runs (105 atoms): 228 to 776 s each on 16 vCPUs (AMD EPYC, Intel Xeon).", "melt and quench of the film with PET-MAD, 16 runs (137 atoms): 1,445 to 3,512 s each on 4 vCPUs (AMD EPYC).", "relaxation of the sheet on the film with PET-MAD and D3, 16 runs (173 atoms): 386 to 1,202 s each on 4 vCPUs (AMD EPYC).", "r²SCAN+rVV10 relaxation of the stack in our DFT code, 16 runs (173 atoms): 85 to 208 s each on 16 vCPUs (AMD EPYC, Intel Xeon)."]}